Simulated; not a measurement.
{"formula": "CuMn2Te4", "space_group": "Fd-3m", "property": "magnetic ground state among collinear orders", "method": {"name": "r²SCAN+rVV10", "program": "dft", "known_error": "On metals of V to Ni other than oxides and halides in our tests, it told rightly whether a magnet has a net moment or is an antiferromagnet in 82 of 96, made strong magnets' net moments 14% too large on average, and gave moments to 13 of 22 that have no magnetic order. Its competing phases and elements may have used any of our builds. Put on one zero, their energies agreed within 0.13 meV per atom in nine of ten, but about one magnetic run in fifty ended in another state."}, "notes": ["The moments are spins alone, and a site's is that within a sphere whose radius is about 0.4 of its atom's shortest bond.", "The values with spin–orbit coupling rest on a further run, with no atom moved and the spins started along c. All the others leave it out.", "The polarisation is averaged over about 0.1 eV.", "Moments that are too large can reverse the polarisation's sign, as they do in iron.", "In our tests, without rVV10, r²SCAN made most magnetic metals' net moments too large, a few by over half. A weak moment can be several times too large, and even a large one may not be real."], "caution": "Some of these results are doubtful; see the notes after them.", "values": {"magnetic_order": "ferromagnetic", "kind_of_order_is_decided_in_this_method": true, "net_moment_μB_per_formula_unit": 7.12, "magnetisation_T": 0.47, "site_moments_μB": {"Cu": -0.11, "Mn": 3.91, "Te": -0.13}, "spin_polarisation_at_fermi_level_percent": 76, "with_spin_orbit": {"sizes_of_spin_moments_μB": {"Mn": 3.91}, "net_spin_moment_μB_per_formula_unit": 7.19}, "without_it_on_the_same_k_points": {"sizes_of_spin_moments_μB": {"Mn": 3.91}, "net_spin_moment_μB_per_formula_unit": 7.09}, "list_of_orders": [{"order": "parallel spins", "energy_meV_per_magnetic_atom": 0}, {"order": "spins opposed in 2/3 of the Mn–Mn pairs at 3.97 Å and 2/3 at 6.88 Å", "energy_meV_per_magnetic_atom": 67}, {"order": "spins opposed in 1/4 of the Mn–Mn pairs at 3.97 Å and half at 6.88 Å", "energy_meV_per_magnetic_atom": 85}, {"order": "spins opposed in 1/3 of the Mn–Mn pairs at 3.97 Å and 2/3 at 6.88 Å", "energy_meV_per_magnetic_atom": 107}]}, "structure": {"origin_choice": 2, "cell": {"a": 11.236}, "sites": [["Cu", "8a", 0.125, 0.125, 0.125], ["Mn", "16d", 0.5, 0.5, 0.5], ["Te", "32e", 0.2552, 0.2552, 0.2552]], "relaxed_in": "r²SCAN+rVV10", "starting_structure": "a calculated one, made by putting other elements into a structure from the Materials Project or the Crystallography Open Database and relaxing it with the learned potential PET-OMat"}, "ground_state": {"method": "r²SCAN+rVV10", "program": "dft", "energy_above_hull_meV_per_atom": 0}, "notes_on_the_results": {"notes": ["By their coarse meshes of k-points, the list's energies can be several meV off.", "This is the lowest state found from five collinear starts. The list's distances and energies, per Mn, are from rougher runs with fewer k-points, on the structure relaxed from parallel spins. With the two compared states relaxed and with the full k-points, the best other state lies 62 meV per Mn higher. The list leaves out further states, from +127 up."]}}